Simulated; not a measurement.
{"formula": "La2GeTe", "space_group": "Pmmn", "property": "band gap", "method": {"name": "HSE06, without phonons or spin–orbit coupling, but for the values that name the coupling", "program": "dft", "known_error": "In our tests HSE06 closed several narrow gaps, of up to 0.3 eV, and an optical one of 0.75 eV. A zero can also be false where the real crystal has a lower symmetry."}, "notes": ["The calculation keeps the crystal's symmetry, so it could miss a gap that needs orbitals or charges to order, or atoms to pair."], "caution": "The crystal's structure or ground state is in some doubt; see the notes after the results.", "values": {"band_gap_eV": 0.0, "band_gap_with_spin_orbit_eV": 0.0}, "structure": {"origin_choice": 2, "cell": {"a": 4.473, "b": 6.375, "c": 9.131}, "sites": [["La", "2a", 0.25, 0.25, 0.109], ["La", "2a", 0.25, 0.25, 0.6498], ["Ge", "2b", 0.25, 0.75, 0.1265], ["Te", "2b", 0.25, 0.75, 0.6201]], "relaxed_in": "r²SCAN+rVV10", "starting_structure": "a calculated one from the Alexandria database"}, "ground_state": {"method": "r²SCAN+rVV10", "program": "dft", "energy_above_hull_meV_per_atom": 18, "band_gap_eV": 0.0, "band_gap_with_spin_orbit_eV": 0.0, "magnetic_order": "none"}, "notes_on_the_results": {"notes": ["The valence and conduction bands overlap, by at least 0.14 eV.", "When HSE06 is made self-consistent with spin–orbit coupling, any gap is still under 0.05 eV.", "The remaining notes are on the crystal's structure and ground state.", "The crystal lies 18 meV per atom above another structure of this formula, one from Alexandria in space group R-3m.", "The ground state's bands, in r²SCAN+rVV10, touch or overlap only slightly, and that functional can close a real gap."]}, "run_times": {"this_property": ["HSE06 single point with band energies (8 atoms, 72 k-points, bands at 11 k-points): 33 s on 16 vCPUs (AMD EPYC).", "HSE06+SOC single point with band energies (8 atoms, 72 k-points, bands at 2 k-points): 2.1 min on 32 vCPUs (Intel Xeon).", "Together these used 78 vCPU-minutes."]}}